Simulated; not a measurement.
{"title": "The residual resistivity of W (bcc) with Ga on sites of W, 12.0 for each 100 of all its sites", "composition, at.%": {"W": 88.0, "Ga": 12.0}, "the perfect crystal": "W (bcc), Im-3m (229)", "series": ["The residual resistivity of W (bcc) with Ga on sites of W", "The residual resistivity of W (bcc) with defects, about 12 for each 100 of all the crystal's sites", "The residual resistivity of metals with Ga on sites of the host, about 12 for each 100 of all the crystal's sites"], "method": "The Kubo–Greenwood formula, summed by our own script on the levels and velocities of plane-wave PAW DFT in VASP 6.6.1, in r²SCAN, PBEsol and LDA, all on structures that PBEsol relaxed at 400 eV on 2×2×2 k-points. Each method has one self-consistent run on each cell, on 8 other inequivalent k-points, at 400 eV, with a Gaussian smearing of 0.1 eV and the PBE PAW datasets Ga and W. The runs have no spin, and no moments were tried. A periodic cell conducts perfectly by itself, so each one's conductivity, as a mean over directions, was summed with an added scattering rate η of 0.1 to 0.5 eV (a Lorentzian's half width), and fitted to 1/(ρ + aη) + cη. The result is the cells' mean ρ, and the extrapolation is our own. The atoms are at rest, so it leaves out phonons, as well as grain boundaries, surfaces, spin–orbit coupling and localisation beyond the cell.", "structures found by": "Three supercells of different shapes each had 200 W sites. In each, 24 random W atoms were replaced by Ga. Each cell was shaken and relaxed on the learned potential PET-MAD, and PBEsol then relaxed its atoms and its cell. The disorder is frozen in, and wasn't annealed. We didn't calculate whether the crystal would hold so much, or would hold it in this form, so a real film may instead have other defects, clusters or a second phase.", "our tests": "We compared about 680 of our results with about 3 defects for each 100 sites, in PBEsol, with the dilute limit by another method and program, which they needn't match exactly. In hosts with ample carriers, about 530 defects with no spin gave a median of 0.99 times that limit, with four fifths between 0.78 and 1.22 times, and all between 0.3 and 2.5. Another 70 weak scatterers, whose limit is under 5 µΩ·cm, gave 0.8 to 2.3 times, and 34 that were run with spin 0.2 to 1.9. In semimetals and other hosts with few carriers, 46 gave 0.1 to 3.3 times. That leaves out the cases that we call unresolved and ten whose guests lay in another place, and no larger amount was compared. The functionals share these errors, so their spread is no bound on them.", "lab check": "This method narrowly passed its lab check on crystals. r²SCAN (or PBEsol, for three with moments) was off by a factor of 1.32 on average, where our limit for passing is 1.35, against the measured residual resistivities of 21 crystals with 2 to 26% of vacancies or solutes. It gave 0.6 to 1.3 times the measured value, but 3.5 times for one nitride whose perfect crystal is unstable. It put in the right order all ten pairs that differ only in amount, and whose measured values differ by over 20%. None had interstitials or exchanged atoms, and none was of NiAl, TiN, Ru, Mo, Rh or Ir.", "doubts": ["Spin–orbit coupling, which these values lack, raised the resistivity of a lone defect of their sort by 44% in our other runs."], "results": {"r²SCAN": {"the residual resistivity, in µΩ·cm": 132, "the same from each cell alone, µΩ·cm": [138, 129, 127], "the same from η of 0.2 to 0.6 eV, µΩ·cm": 134, "the same for the perfect crystal, which should give zero, µΩ·cm": 0.1, "states at the Fermi level, per eV and atom": 0.42, "the perfect crystal's states there": 0.4}, "PBEsol": {"the residual resistivity, in µΩ·cm": 119, "the same from each cell alone, µΩ·cm": [130, 114, 114], "the same from η of 0.2 to 0.6 eV, µΩ·cm": 122, "the same for the perfect crystal, which should give zero, µΩ·cm": 0.1, "states at the Fermi level, per eV and atom": 0.47, "the perfect crystal's states there": 0.44}, "LDA": {"the residual resistivity, in µΩ·cm": 111, "the same from each cell alone, µΩ·cm": [124, 104, 106], "the same from η of 0.2 to 0.6 eV, µΩ·cm": 114, "the same for the perfect crystal, which should give zero, µΩ·cm": 0.1, "states at the Fermi level, per eV and atom": 0.48, "the perfect crystal's states there": 0.45}}, "the methods' range, as % of their mean": 17, "the resistivity over the number of defects for each 100 of all the sites, µΩ·cm": {"r²SCAN": 11, "PBEsol": 9.9, "LDA": 9.2}, "each element's rough share of the states at the Fermi level within the atoms' spheres, in r²SCAN, %": {"W": 96, "Ga": 4}, "the relaxed cells, in PBEsol": {"density, g/cm³": 18.3, "the perfect crystal's density, g/cm³": 19.7, "swelling over the perfect crystal with as many sites, % by volume (unsure by 0.5 points or more)": -0.7, "the largest principal strain of any cell against the perfect crystal, at equal volumes, % (unsure by up to 2 points)": 0.2, "rms move of the atoms from their sites, Å": 0.04, "shortest and typical distance from an atom of the first element to the nearest of the second, Å": {"Ga–Ga": [2.71, 2.98], "Ga–W": [2.67, 2.71], "W–W": [2.62, 2.68]}}, "the first cell": {"vectors, Å": [[-3.131, -6.267, -12.562], [3.134, -12.533, 6.28], [-14.099, -1.564, 4.712]], "atoms, Å": [["Ga", -1.56, -14.13, -7.85], ["Ga", -12.54, -12.54, -6.24], ["Ga", -12.53, -18.8, 0.05], ["Ga", -9.4, -15.67, -3.09], ["Ga", -14.05, -14.08, -1.6], ["Ga", -9.41, -9.42, -6.3], ["Ga", -1.59, -7.84, -7.84], ["Ga", 0.03, -12.53, -3.15], ["Ga", -6.27, -15.66, 3.14], ["Ga", 0.03, -12.53, 0.02], ["Ga", -14.1, -7.8, -1.59], ["Ga", -12.56, -9.45, -0.03], ["Ga", -3.1, -6.28, -3.17], ["Ga", -3.12, -12.53, 3.14], ["Ga", -12.57, -9.4, 3.16], ["Ga", -10.91, -10.95, 4.75], ["Ga", -3.1, -6.26, 0.03], ["Ga", -6.27, -12.57, 6.26], ["Ga", -9.48, -6.29, 3.07], ["Ga", -6.22, -6.27, 3.13], ["Ga", -1.6, -1.57, -1.57], ["Ga", -9.4, -12.52, 9.39], ["Ga", -6.27, -9.34, 6.21], ["Ga", -1.63, -7.84, 4.7], ["W", -9.43, -18.78, -3.17], ["W", -7.83, -17.23, -4.72], ["W", -6.32, -15.68, -6.26], ["W", -6.29, -18.81, -3.16], ["W", -4.68, -17.23, -4.71], ["W", -3.14, -15.68, -6.26], ["W", -1.53, -17.23, -4.71], ["W", -14.09, -14.12, -4.67], ["W", -14.09, -17.22, -1.54], ["W", -12.5, -15.73, -3.15], ["W", -10.94, -14.1, -4.68], ["W", -9.44, -12.54, -6.31], ["W", -7.79, -10.97, -7.84], ["W", -6.27, -9.4, -9.41], ["W", -4.7, -7.82, -11.03], ["W", -10.96, -17.25, -1.53], ["W", -7.81, -14.08, -4.69], ["W", -6.29, -12.51, -6.27], ["W", -4.7, -10.99, -7.84], ["W", -3.15, -9.41, -9.43], ["W", -7.82, -17.26, -1.55], ["W", -6.3, -15.67, -3.12], ["W", -4.7, -14.1, -4.74], ["W", -3.14, -12.52, -6.26], ["W", -1.58, -10.96, -7.88], ["W", -4.7, -17.23, -1.58], ["W", -3.15, -15.66, -3.14], ["W", -1.59, -14.11, -4.77], ["W", -0.03, -15.59, -3.12], ["W", -15.65, -9.36, -6.25], ["W", -14.09, -7.85, -7.84], ["W", -14.11, -10.95, -4.69], ["W", -12.49, -9.44, -6.28], ["W", -10.99, -7.83, -7.86], ["W", -12.51, -12.54, -3.19], ["W", -10.95, -10.97, -4.67], ["W", -7.81, -7.81, -7.87], ["W", -6.28, -6.26, -9.42], ["W", -12.51, -15.7, 0.0], ["W", -11.02, -14.09, -1.55], ["W", -9.39, -12.56, -3.14], ["W", -7.82, -10.98, -4.69], ["W", -6.3, -9.39, -6.27], ["W", -4.67, -7.85, -7.87], ["W", -3.17, -6.26, -9.4], ["W", -10.95, -17.21, 1.59], ["W", -9.39, -15.67, -0.03], ["W", -7.81, -14.08, -1.55], ["W", -6.25, -12.53, -3.14], ["W", -4.69, -10.97, -4.71], ["W", -3.16, -9.41, -6.27], ["W", -7.84, -17.25, 1.55], ["W", -6.25, -15.68, 0.03], ["W", -4.7, -14.1, -1.59], ["W", -3.1, -12.52, -3.13], ["W", -1.58, -10.98, -4.73], ["W", -3.13, -15.66, 0.0], ["W", -1.59, -14.12, -1.57], ["W", 0.0, -15.62, 0.0], ["W", -14.06, -7.84, -4.68], ["W", -12.57, -6.29, -6.29], ["W", -14.11, -11.02, -1.58], ["W", -12.53, -9.41, -3.12], ["W", -10.98, -7.83, -4.7], ["W", -9.42, -6.3, -6.28], ["W", -12.49, -12.47, -0.01], ["W", -10.95, -10.97, -1.57], ["W", -9.4, -9.4, -3.17], ["W", -7.83, -7.83, -4.69], ["W", -6.27, -6.27, -6.28], ["W", -4.71, -4.71, -7.86], ["W", -12.49, -15.69, 3.15], ["W", -11.01, -14.11, 1.57], ["W", -9.39, -12.53, 0.01], ["W", -7.82, -10.96, -1.56], ["W", -6.26, -9.39, -3.13], ["W", -4.7, -7.85, -4.74], ["W", -3.13, -6.23, -6.23], ["W", -9.36, -15.65, 3.13], ["W", -7.86, -14.07, 1.56], ["W", -6.25, -12.53, 0.01], ["W", -4.69, -10.97, -1.58], ["W", -3.13, -9.37, -3.14], ["W", -1.52, -7.88, -4.73], ["W", -4.71, -14.1, 1.53], ["W", -3.11, -12.52, 0.03], ["W", -1.58, -10.95, -1.58], ["W", -0.01, -9.46, -3.13], ["W", -1.56, -14.12, 1.57], ["W", 1.59, -14.12, 1.61], ["W", -15.68, -6.27, -3.2], ["W", -12.52, -6.26, -3.14], ["W", -10.97, -7.83, -1.58], ["W", -9.37, -6.24, -3.12], ["W", -7.82, -4.72, -4.73], ["W", -12.49, -12.49, 3.13], ["W", -10.93, -10.98, 1.59], ["W", -9.41, -9.4, -0.02], ["W", -7.84, -7.82, -1.57], ["W", -6.23, -6.25, -3.13], ["W", -4.71, -4.69, -4.73], ["W", -11.0, -14.09, 4.7], ["W", -9.38, -12.52, 3.14], ["W", -7.82, -10.96, 1.58], ["W", -6.27, -9.4, 0.01], ["W", -4.7, -7.84, -1.58], ["W", -1.55, -4.68, -4.75], ["W", -9.4, -15.66, 6.27], ["W", -7.89, -14.1, 4.7], ["W", -6.23, -12.54, 3.17], ["W", -4.71, -10.95, 1.55], ["W", -3.12, -9.37, -0.01], ["W", -1.48, -7.85, -1.56], ["W", -4.66, -14.13, 4.72], ["W", -1.56, -10.93, 1.56], ["W", 0.0, -9.46, 0.01], ["W", -1.5, -14.1, 4.73], ["W", -0.05, -12.53, 3.1], ["W", -12.49, -12.51, 6.31], ["W", -14.1, -4.7, -1.57], ["W", -14.16, -7.81, 1.55], ["W", -12.52, -6.26, 0.02], ["W", -10.98, -4.72, -1.56], ["W", -11.03, -7.86, 1.52], ["W", -9.38, -6.26, 0.05], ["W", -7.82, -4.72, -1.56], ["W", -6.3, -3.11, -3.14], ["W", -9.41, -9.34, 3.12], ["W", -7.82, -7.86, 1.54], ["W", -6.23, -6.27, 0.03], ["W", -4.71, -4.68, -1.57], ["W", -3.16, -3.18, -3.15], ["W", -10.99, -14.1, 7.82], ["W", -9.33, -12.53, 6.33], ["W", -7.89, -10.95, 4.68], ["W", -6.27, -9.37, 3.19], ["W", -4.69, -7.87, 1.57], ["W", -1.52, -4.65, -1.57], ["W", -7.83, -14.13, 7.86], ["W", -4.69, -10.95, 4.69], ["W", -3.15, -9.45, 3.12], ["W", -1.53, -7.84, 1.61], ["W", -0.05, -6.26, 0.0], ["W", -3.17, -12.54, 6.26], ["W", -1.53, -10.92, 4.72], ["W", -0.01, -9.42, 3.13], ["W", -0.03, -12.53, 6.29], ["W", 1.61, -10.96, 4.71], ["W", -14.09, -4.71, 1.57], ["W", -12.49, -6.27, 3.16], ["W", -11.0, -4.68, 1.55], ["W", -9.39, -3.1, -0.03], ["W", -12.52, -9.38, 6.31], ["W", -11.0, -7.87, 4.74], ["W", -7.83, -4.67, 1.55], ["W", -6.27, -3.13, 0.0], ["W", -10.97, -10.95, 7.8], ["W", -9.33, -9.35, 6.28], ["W", -7.88, -7.77, 4.66], ["W", -4.7, -4.66, 1.56], ["W", -3.15, -3.18, 0.02], ["W", -7.81, -10.92, 7.82], ["W", -4.62, -7.82, 4.72], ["W", -3.18, -6.26, 3.09], ["W", -1.52, -4.68, 1.6], ["W", 0.02, -3.15, 0.02], ["W", -0.01, -6.26, 3.12], ["W", -12.57, -3.11, 3.15], ["W", -12.48, -6.25, 6.29], ["W", -10.98, -4.68, 4.72], ["W", -9.42, -3.15, 3.13], ["W", -7.82, -1.58, 1.6], ["W", -7.89, -4.75, 4.67], ["W", -6.27, -3.17, 3.18], ["W", -4.7, -1.56, 1.57], ["W", -3.14, -6.27, -12.54]]}, "run_times": ["relaxations with the learned potential PET-MAD, and not DFT, 4 runs (200 atoms): 24 to 30 s each on 4 vCPUs (AMD EPYC, Intel Xeon).", "PBEsol relaxation, in VASP, 4 runs (200 atoms): 775 to 2,664 s each on 32 vCPUs (AMD EPYC, Intel Xeon).", "r²SCAN single point with optical matrix elements, in VASP, 6 runs (200 atoms): 1,739 to 5,694 s each on 32 vCPUs (AMD EPYC).", "PBEsol single point with optical matrix elements, in VASP, 6 runs (200 atoms): 1,462 to 3,902 s each on 32 vCPUs (AMD EPYC, Intel Xeon).", "LDA single point with optical matrix elements, in VASP, 6 runs (200 atoms): 1,051 to 2,118 s each on 32 vCPUs (AMD EPYC, Intel Xeon)."]}